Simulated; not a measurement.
{"formula": "MnVF5·2H2O", "space_group": "Imma", "property": "infrared spectrum", "method": {"name": "r²SCAN+U (U = 1.7 eV on Mn and 1 eV on V), from the harmonic vibrations at Γ and the Born charges, with those charges from Berry phases, and with the electronic permittivity in HSE06", "program": "dft", "known_error": "In our tests of r²SCAN on 200 measured infrared and Raman lines of 41 crystals, half of the frequencies were within 1.6% and nine in ten within 7%, soft ones worst, but no intensity was compared with a measurement; none of those tests was on a magnet."}, "notes": ["In our tests HSE06's electronic permittivity was 5% below the measured one in MnO, and 7 to 25% below PBEsol+U's in four oxides.", "By symmetry, the optical modes are 9Ag + 7B1g + 8B2g + 9B3g, seen in Raman spectra alone; 12B1u + 11B2u + 10B3u, seen in infrared spectra alone; and 9Au, seen in neither.", "Only a few kinds of bond are examined in naming a mode's motion, so it may also stretch others.", "The magnetic order has less symmetry than the atoms, and the modes are averaged over its domains, so any splitting that it causes is left out.", "The lines are at their harmonic, transverse frequencies. Stability away from Γ wasn't calculated. Intensities are areas, averaged over directions and for a mole of the formula as it's written. A relative one has the largest as 100, and is null where symmetry forbids the line. Brackets give the direction of the field that is absorbed. Only the main shares of the kinetic energy are given.", "Harmonic stretches of bonds to H lie several per cent above the real ones.", "The remaining notes are on the crystal's structure and ground state.", "In our tests on five chlorides and bromides, the gap in r²SCAN with a U was up to 1.5 eV too narrow. We have tested no fluoride, whose gap may be several eV too narrow.", "r²SCAN+U can choose the wrong magnetic order, or give one to a crystal that really has none."], "caution": "The crystal's structure or ground state is in some doubt; see the notes after the results.", "values": {"infrared_active_lines": 33, "strongest_line_cm-1": 3638, "its_intensity_km_per_mol": 1865, "total_intensity_km_per_mol": 6804, "highest_polar_longitudinal_frequency_cm-1": 3680, "lines": [{"frequency_cm-1": 76, "symmetry": "B1u (∥ c)", "relative_intensity": 0, "raman_active": false, "kinetic_energy": "O 79%", "motion": "shifts H₂O groups"}, {"frequency_cm-1": 82, "symmetry": "B1g", "relative_intensity": null, "raman_active": true, "kinetic_energy": "F 89%"}, {"frequency_cm-1": 86, "symmetry": "B2u (∥ b)", "relative_intensity": 1, "raman_active": false, "kinetic_energy": "O 77%", "motion": "shifts H₂O groups"}, {"frequency_cm-1": 96, "symmetry": "B2u (∥ b)", "relative_intensity": 0, "raman_active": false, "kinetic_energy": "Mn 65%, O 28%"}, {"frequency_cm-1": 97, "symmetry": "B3g", "relative_intensity": null, "raman_active": true, "kinetic_energy": "F 76%, O 21%"}, {"frequency_cm-1": 112, "symmetry": "Au", "relative_intensity": null, "raman_active": false, "kinetic_energy": "Mn 49%, F 29%, V 20%"}, {"frequency_cm-1": 113, "symmetry": "B3u (∥ a)", "relative_intensity": 0, "raman_active": false, "kinetic_energy": "F 73%, V 25%"}, {"frequency_cm-1": 115, "symmetry": "B1u (∥ c)", "relative_intensity": 0, "raman_active": false, "kinetic_energy": "Mn 56%, F 18%"}, {"frequency_cm-1": 132, "symmetry": "B1u (∥ c)", "relative_intensity": 6, "raman_active": false, "kinetic_energy": "Mn 56%, F 32%"}, {"frequency_cm-1": 136, "symmetry": "B3g", "relative_intensity": null, "raman_active": true, "kinetic_energy": "F 92%"}, {"frequency_cm-1": 138, "symmetry": "Ag", "relative_intensity": null, "raman_active": true, "kinetic_energy": "O 94%", "motion": "shifts H₂O groups"}, {"frequency_cm-1": 144, "symmetry": "Au", "relative_intensity": null, "raman_active": false, "kinetic_energy": "F 53%, O 26%"}, {"frequency_cm-1": 145, "symmetry": "B3g", "relative_intensity": null, "raman_active": true, "kinetic_energy": "O 67%, F 31%", "motion": "shifts H₂O groups"}, {"frequency_cm-1": 164, "symmetry": "B2g", "relative_intensity": null, "raman_active": true, "kinetic_energy": "O 77%", "motion": "shifts H₂O groups"}, {"frequency_cm-1": 164, "symmetry": "B2u (∥ b)", "relative_intensity": 8, "raman_active": false, "kinetic_energy": "Mn 49%, F 49%"}, {"frequency_cm-1": 168, "symmetry": "Ag", "relative_intensity": null, "raman_active": true, "kinetic_energy": "F 97%"}, {"frequency_cm-1": 174, "symmetry": "B3u (∥ a)", "relative_intensity": 3, "raman_active": false, "kinetic_energy": "Mn 39%, F 37%, V 21%"}, {"frequency_cm-1": 175, "symmetry": "B2u (∥ b)", "relative_intensity": 0, "raman_active": false, "kinetic_energy": "F 91%"}, {"frequency_cm-1": 176, "symmetry": "Au", "relative_intensity": null, "raman_active": false, "kinetic_energy": "O 45%, F 44%"}, {"frequency_cm-1": 178, "symmetry": "B1u (∥ c)", "relative_intensity": 0, "raman_active": false, "kinetic_energy": "F 79%"}, {"frequency_cm-1": 180, "symmetry": "B1g", "relative_intensity": null, "raman_active": true, "kinetic_energy": "O 69%, F 18%", "motion": "shifts H₂O groups"}, {"frequency_cm-1": 181, "symmetry": "B3u (∥ a)", "relative_intensity": 0, "raman_active": false, "kinetic_energy": "O 52%, V 26%", "motion": "shifts H₂O groups"}, {"frequency_cm-1": 206, "symmetry": "B2g", "relative_intensity": null, "raman_active": true, "kinetic_energy": "F 97%"}, {"frequency_cm-1": 219, "symmetry": "B1g", "relative_intensity": null, "raman_active": true, "kinetic_energy": "F 92%"}, {"frequency_cm-1": 226, "symmetry": "Au", "relative_intensity": null, "raman_active": false, "kinetic_energy": "F 62%, V 20%, O 16%"}, {"frequency_cm-1": 250, "symmetry": "Ag", "relative_intensity": null, "raman_active": true, "kinetic_energy": "F 97%"}, {"frequency_cm-1": 252, "symmetry": "B2g", "relative_intensity": null, "raman_active": true, "kinetic_energy": "F 89%"}, {"frequency_cm-1": 254, "symmetry": "B2u (∥ b)", "relative_intensity": 0, "raman_active": false, "kinetic_energy": "F 88%"}, {"frequency_cm-1": 259, "symmetry": "B3u (∥ a)", "relative_intensity": 1, "raman_active": false, "kinetic_energy": "F 47%, V 21%, O 15%"}, {"frequency_cm-1": 265, "symmetry": "B1u (∥ c)", "relative_intensity": 0, "raman_active": false, "kinetic_energy": "F 95%"}, {"frequency_cm-1": 267, "symmetry": "Ag", "relative_intensity": null, "raman_active": true, "kinetic_energy": "F 82%, O 15%"}, {"frequency_cm-1": 289, "symmetry": "B3g", "relative_intensity": null, "raman_active": true, "kinetic_energy": "F 99%"}, {"frequency_cm-1": 307, "symmetry": "B1u (∥ c)", "relative_intensity": 0, "raman_active": false, "kinetic_energy": "F 47%, Mn 26%, V 23%"}, {"frequency_cm-1": 310, "symmetry": "B2u (∥ b)", "relative_intensity": 0, "raman_active": false, "kinetic_energy": "F 54%, Mn 23%, V 18%"}, {"frequency_cm-1": 319, "symmetry": "Au", "relative_intensity": null, "raman_active": false, "kinetic_energy": "F 48%, Mn 36%, V 16%"}, {"frequency_cm-1": 334, "symmetry": "B3g", "relative_intensity": null, "raman_active": true, "kinetic_energy": "O 83%", "motion": "shifts H₂O groups"}, {"frequency_cm-1": 342, "symmetry": "B3u (∥ a)", "relative_intensity": 11, "raman_active": false, "kinetic_energy": "F 58%, V 21%, Mn 20%"}, {"frequency_cm-1": 360, "symmetry": "B1g", "relative_intensity": null, "raman_active": true, "kinetic_energy": "H 82%, F 18%", "motion": "turns H₂O groups"}, {"frequency_cm-1": 369, "symmetry": "B2u (∥ b)", "relative_intensity": 14, "raman_active": false, "kinetic_energy": "H 42%, O 39%"}, {"frequency_cm-1": 373, "symmetry": "B1u (∥ c)", "relative_intensity": 2, "raman_active": false, "kinetic_energy": "O 49%, Mn 20%, H 17%"}, {"frequency_cm-1": 380, "symmetry": "Ag", "relative_intensity": null, "raman_active": true, "kinetic_energy": "O 72%, F 20%", "motion": "shifts H₂O groups"}, {"frequency_cm-1": 417, "symmetry": "B1u (∥ c)", "relative_intensity": 0, "raman_active": false, "kinetic_energy": "V 53%, H 19%"}, {"frequency_cm-1": 422, "symmetry": "B2u (∥ b)", "relative_intensity": 24, "raman_active": false, "kinetic_energy": "H 55%, O 25%"}, {"frequency_cm-1": 426, "symmetry": "B1g", "relative_intensity": null, "raman_active": true, "kinetic_energy": "F 82%, H 17%", "motion": "stretches V–F"}, {"frequency_cm-1": 459, "symmetry": "B2g", "relative_intensity": null, "raman_active": true, "kinetic_energy": "F 85%", "motion": "stretches V–F"}, {"frequency_cm-1": 475, "symmetry": "B3g", "relative_intensity": null, "raman_active": true, "kinetic_energy": "F 92%", "motion": "stretches V–F"}, {"frequency_cm-1": 477, "symmetry": "B2g", "relative_intensity": null, "raman_active": true, "kinetic_energy": "H 80%, F 20%", "motion": "turns H₂O groups"}, {"frequency_cm-1": 483, "symmetry": "B1u (∥ c)", "relative_intensity": 9, "raman_active": false, "kinetic_energy": "F 47%, V 34%, H 17%", "motion": "stretches V–F"}, {"frequency_cm-1": 491, "symmetry": "B3u (∥ a)", "relative_intensity": 6, "raman_active": false, "kinetic_energy": "F 47%, V 31%, H 22%", "motion": "stretches V–F"}, {"frequency_cm-1": 493, "symmetry": "Au", "relative_intensity": null, "raman_active": false, "kinetic_energy": "F 52%, V 34%", "motion": "stretches V–F"}, {"frequency_cm-1": 493, "symmetry": "B2u (∥ b)", "relative_intensity": 29, "raman_active": false, "kinetic_energy": "F 55%, V 44%", "motion": "stretches V–F"}, {"frequency_cm-1": 497, "symmetry": "B1u (∥ c)", "relative_intensity": 26, "raman_active": false, "kinetic_energy": "H 47%, V 31%, F 19%"}, {"frequency_cm-1": 513, "symmetry": "B3u (∥ a)", "relative_intensity": 20, "raman_active": false, "kinetic_energy": "F 72%, V 27%", "motion": "stretches V–F"}, {"frequency_cm-1": 544, "symmetry": "Ag", "relative_intensity": null, "raman_active": true, "kinetic_energy": "F 98%", "motion": "stretches V–F"}, {"frequency_cm-1": 580, "symmetry": "B2g", "relative_intensity": null, "raman_active": true, "kinetic_energy": "F 91%", "motion": "stretches V–F"}, {"frequency_cm-1": 585, "symmetry": "B3u (∥ a)", "relative_intensity": 2, "raman_active": false, "kinetic_energy": "H 81%", "motion": "turns H₂O groups"}, {"frequency_cm-1": 585, "symmetry": "Au", "relative_intensity": null, "raman_active": false, "kinetic_energy": "H 90%", "motion": "turns H₂O groups"}, {"frequency_cm-1": 590, "symmetry": "B3u (∥ a)", "relative_intensity": 9, "raman_active": false, "kinetic_energy": "H 88%", "motion": "turns H₂O groups"}, {"frequency_cm-1": 597, "symmetry": "B1g", "relative_intensity": null, "raman_active": true, "kinetic_energy": "H 93%", "motion": "turns H₂O groups"}, {"frequency_cm-1": 621, "symmetry": "B3g", "relative_intensity": null, "raman_active": true, "kinetic_energy": "H 91%", "motion": "turns H₂O groups"}, {"frequency_cm-1": 670, "symmetry": "Au", "relative_intensity": null, "raman_active": false, "kinetic_energy": "H 86%", "motion": "turns H₂O groups"}, {"frequency_cm-1": 671, "symmetry": "B2g", "relative_intensity": null, "raman_active": true, "kinetic_energy": "H 88%", "motion": "turns H₂O groups"}, {"frequency_cm-1": 686, "symmetry": "Ag", "relative_intensity": null, "raman_active": true, "kinetic_energy": "H 93%", "motion": "turns H₂O groups"}, {"frequency_cm-1": 1653, "symmetry": "B3g", "relative_intensity": null, "raman_active": true, "kinetic_energy": "H 92%", "motion": "bends H₂O groups"}, {"frequency_cm-1": 1660, "symmetry": "B1u (∥ c)", "relative_intensity": 12, "raman_active": false, "kinetic_energy": "H 93%", "motion": "bends H₂O groups"}, {"frequency_cm-1": 1685, "symmetry": "B2u (∥ b)", "relative_intensity": 3, "raman_active": false, "kinetic_energy": "H 93%", "motion": "bends H₂O groups"}, {"frequency_cm-1": 1689, "symmetry": "Ag", "relative_intensity": null, "raman_active": true, "kinetic_energy": "H 93%", "motion": "bends H₂O groups"}, {"frequency_cm-1": 3586, "symmetry": "B2u (∥ b)", "relative_intensity": 12, "raman_active": false, "kinetic_energy": "H 96%", "motion": "stretches O–H symmetrically"}, {"frequency_cm-1": 3591, "symmetry": "Ag", "relative_intensity": null, "raman_active": true, "kinetic_energy": "H 96%", "motion": "stretches O–H symmetrically"}, {"frequency_cm-1": 3593, "symmetry": "B1u (∥ c)", "relative_intensity": 63, "raman_active": false, "kinetic_energy": "H 96%", "motion": "stretches O–H symmetrically"}, {"frequency_cm-1": 3605, "symmetry": "B3g", "relative_intensity": null, "raman_active": true, "kinetic_energy": "H 96%", "motion": "stretches O–H symmetrically"}, {"frequency_cm-1": 3631, "symmetry": "B1g", "relative_intensity": null, "raman_active": true, "kinetic_energy": "H 92%", "motion": "stretches O–H antisymmetrically"}, {"frequency_cm-1": 3638, "symmetry": "B3u (∥ a)", "relative_intensity": 100, "raman_active": false, "kinetic_energy": "H 92%", "motion": "stretches O–H antisymmetrically"}, {"frequency_cm-1": 3639, "symmetry": "Au", "relative_intensity": null, "raman_active": false, "kinetic_energy": "H 92%", "motion": "stretches O–H antisymmetrically"}, {"frequency_cm-1": 3641, "symmetry": "B2g", "relative_intensity": null, "raman_active": true, "kinetic_energy": "H 92%", "motion": "stretches O–H antisymmetrically"}]}, "structure": {"cell": {"a": 7.666, "b": 10.916, "c": 6.574}, "sites": [["Mn", "4a", 0, 0, 0], ["V", "4c", 0.25, 0.25, 0.25], ["O", "8h", 0, 0.0695, 0.6946], ["H", "16j", 0.1011, 0.0917, 0.6135], ["F", "4e", 0, 0.25, 0.3292], ["F", "16j", 0.2103, 0.1248, 0.0497]], "relaxed_in": "r²SCAN+U (U = 1.7 eV on Mn and 1 eV on V)", "starting_structure": "a calculated one from the Materials Project"}, "ground_state": {"method": "r²SCAN+U", "program": "dft", "energy_above_hull_meV_per_atom": 0, "magnetic_order": "antiferromagnetic", "kind_of_order_is_decided_in_this_method": false}, "notes_on_the_results": {"notes": ["The Born charges, as means over directions and each element's atoms, are 2.40 for Mn, 3.39 for V, −0.98 for O, 0.53 for H and −1.19 for F. A line's dipole needn't follow from the mean Born charges, since their principal values run from 0.32 to 0.89 for H and from −2.16 to −0.63 for F.", "The remaining notes are on the crystal's structure and ground state.", "The magnetic order is undecided, since the lowest states are too close to rank with confidence.", "The gap depends on the order: in r²SCAN+U and on the same k-points, another state, with a net moment of 5.0 μB per formula unit, has a gap that is 0.05 eV narrower."]}, "run_times": {"this_property": ["r²SCAN+U finite-difference Γ-point phonons with their ground state (26 atoms, 72 k-points, spin-polarised): 56 min on 16 vCPUs (Intel Xeon).", "r²SCAN+U single point with Berry-phase polarisation, 40 runs (26 atoms, 5×5×5 k-mesh, spin-polarised): 43 s to 3.0 min each on 16 vCPUs, summing to 53 min.", "HSE06 single point (26 atoms, 16 k-points, spin-polarised): 17 min on 16 vCPUs (AMD EPYC).", "HSE06 DFPT permittivity and Born charges with their ground state (26 atoms, 16 k-points, further k-points of its own for the field's response, spin-polarised): 14 min on 32 vCPUs (Intel Xeon).", "Together these used 41 vCPU-hours."]}}